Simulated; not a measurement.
{"formula": "ThOSe", "space_group": "P4/nmm", "property": "point defect", "of": {"defect": "interstitial Th"}, "method": {"name": "r²SCAN supercell at one k-point, searched from several starting structures in PBEsol, relaxed in VASP, given its energies by single points in our DFT code, corrected for its size, and set against HSE06's band edges", "program": "VASP 6.6.1 for the supercells' structures, with our DFT code for their energies, our DFT code for the band edges and the permittivity, and pydefect 0.10.1 for the correction", "known_error": "This sort of defect wasn't checked systematically, but donors' levels deeper than 0.1 eV were 0.4 eV from measured ones on average, and anion vacancies' 0.6 eV; formation energies were 0.5 eV off for Schottky and Frenkel pairs, nearly all in halides, and a like calculation of neutral oxygen vacancies was 0.8 eV off. All those tests but the oxygen vacancies' had VASP's energies for the supercells, and not our DFT code's. The cells weren't relaxed again in our DFT code, which would usually change the energies only slightly. A capture's relaxation and emission peak are more sensitive to that."}, "notes": ["Charges from +4 to +2 were calculated, in a supercell of 48 atoms whose images lie 10.7 Å apart. There, at one mean-value k-point, away from Γ, VASP relaxed ten defect structures with PBEsol, and then, with r²SCAN, the best at each charge that the defect held. A relaxation stops, often at its first step in the second functional, once it is predicted to gain under 4 meV more in the first or 8 meV in the second, and that gain is counted. One that runs out of steps may have up to 50 meV left. The size correction (after Kumagai and Oba) uses a static permittivity of 22 to 26 by axis.", "O₂ is taken as no richer than at 1000 K and 1 bar, and all else is at 0 K.", "The remaining notes are on the crystal's structure and ground state.", "The gap in r²SCAN is typically 20 to 30% too narrow, by our tests.", "With spin–orbit coupling a gap in r²SCAN is usually too narrow, so it needn't be nearer the real one than the gap without."], "caution": "Some of these results are doubtful; see the notes after them.", "structure": {"origin_choice": 2, "cell": {"a": 4.038, "c": 7.071}, "sites": [["Th", "2c", 0.25, 0.25, 0.1876], ["O", "2a", 0.75, 0.25, 0], ["Se", "2c", 0.25, 0.25, 0.6384]], "relaxed_in": "r²SCAN", "starting_structure": "a measured one from the Crystallography Open Database"}, "values": {"host_band_gap_eV": 1.61, "stable_charges": [4, 3, 2, 1], "further_charges_may_be_stable": true, "transition_levels": [{"charges": "+4/+3", "above_valence_band_eV": 1.18, "below_conduction_band_eV": 0.43}, {"charges": "+3/+2", "above_valence_band_eV": 1.42, "below_conduction_band_eV": 0.19}, {"charges": "+2/+1", "above_valence_band_eV": null, "below_conduction_band_eV": null}], "formation_energy_with_fermi_level_at_valence_band_top_eV": {"+4": 2.28, "+3": 3.46, "+2": 4.88, "+1": null}, "formation_energy_with_fermi_level_in_mid_gap_eV": 5.5, "growth_for_these_energies": {"favours_the_defect": "most", "chemical_potentials_from_elements_at_0_K_eV": {"Th": -0.11}, "in_equilibrium_with": ["solid ThO₂ from the Materials Project", "solid ThSe from the Materials Project"]}, "opposite_growth": {"chemical_potentials_from_elements_at_0_K_eV": {"Th": -6.77}, "in_equilibrium_with": ["elemental Se", "solid ThO₂ from the Materials Project"], "adds_to_formation_energy_eV": 6.66}, "unpaired_electrons": {"+4": 0, "+3": 1, "+2": null}, "capture_of_a_carrier": {"charge_before": 3, "captures": "hole", "zero_phonon_line_eV": 1.18, "relaxation_energy_eV": 0.68, "mean_phonon_energy_meV": 17, "huang_rhys_factor": 40.0, "classical_barrier_to_nonradiative_capture_eV": 0.09, "emission_peak_if_radiative_eV": 0.49, "emission_width_at_300_K_eV": 0.45}}, "ground_state": {"method": "r²SCAN", "program": "our DFT code", "energy_above_hull_meV_per_atom": 0, "magnetic_order": "none"}, "notes_on_the_results": {"notes": ["Aligned by the mean electrostatic potential, HSE06's valence-band top lies 0.28 eV below r²SCAN's, and its conduction-band bottom 0.09 eV above r²SCAN's, whose gap is 1.24 eV with the supercell's settings. These values leave out spin–orbit coupling, which narrows the ground state's gap by 0.20 eV. Unless it is said below, a deep level stays put while those edges move, so its depth changes by that edge's shift.", "The formation energies and levels are from single points in our DFT code with r²SCAN, at the same k-point, on the structures that VASP relaxed: the perfect cell's and the defect's at charges of +4, +3 and +2, and also as the trapped electron distorts it. The elements' energies are our DFT code's too, as the chemical potentials are. The structures, the spins, the orbitals that decide which states count, the band masses and the relaxation that follows a capture are VASP's. So are r²SCAN's own gap and band edges above.", "The level (+2/+1) isn't settled: at a charge of +1, its electron might trap itself in so polar a crystal, and no distortion that would trap it was calculated. It isn't known whether the defect can turn negative.", "At a charge of +4, it has 1 O at 2.51 Å and 4 Se at 2.61 to 2.66 Å. At a charge of +3, with one unpaired electron and 48% of the atoms' spin on one Th, it has 4 Se at 2.61 Å. At a charge of +2, it has 4 Se at 2.63 Å.", "From its element at 0 K, whatever else that would form, it costs 0.11 eV less.", "At a charge of +3 the defect can capture a hole from the valence-band top, which frees 1.18 eV. The atoms then move, by 12.1 amu^½ Å in mass-weighted distance, and give 0.68 eV to phonons, so the emission peaks at 0.49 eV. Of that relaxation, 0.03 eV is the correction for the cell's size, mostly for the ions' polarisation beyond it. The motion and its forces are only those within the cell. By the forces that set off that motion, the phonons' mean energy is 17 meV, and so the Huang–Rhys factor is 40. That makes the band 0.25 eV wide at half its height in the cold, and 0.45 eV at 300 K. The two states' parabolas cross 0.09 eV up, which is the classical barrier to capture without light. Any error in HSE06's gap passes into these energies. Stiff modes rule the phonons' mean energy, so the Huang–Rhys factor is a lower bound. In our tests in GaN, this method's emission peaks were 0.15 to 0.9 eV too low.", "Where Th has a partly filled d or f shell, its levels are less sure, since r²SCAN misplaces such a shell. The spin isn't settled, since with two unpaired electrons the charge of +2 lies only about 0.13 eV higher than with none. Much of the conduction-band bottom lies on Th, whose 5f levels r²SCAN misplaces, so the defect's levels are less sure than usual.", "These further numbers aren't settled. With a calculated band mass of 0.5 free-electron masses, a hydrogen-like model would bind the electron at a charge of +1 by roughly 0.045 eV.", "Whether a charge more negative than +1 is stable isn't known, since that turns on an energy that this method can't give.", "These numbers aren't settled, and are only for information. With the Fermi level at the valence-band top, the formation energy came out at 6.44 eV or less at a charge of +1 and 8.04 eV or less at 0. A bound isn't a run's energy, but that of the next charge with a weakly bound carrier added.", "The size correction reaches 2.6 eV, so the energy at a charge of +4 and +3 is less sure. Each charge's spin was chosen at a k-point that splits degenerate levels, and in PBEsol unless another came close there, so a higher one may be the true one. Only its likeliest places were calculated, so a lower one may have been missed. Only the nearest neighbours are listed, so longer bonds may be left out."]}, "run_times": {"this_property": ["Our DFT code, r²SCAN single point (6 atoms, 72 k-points): 6 s on 4 vCPUs (AMD EPYC).", "Our DFT code, HSE06 single point (6 atoms, 128 k-points): 35 s on 16 vCPUs (AMD EPYC).", "Our DFT code, r²SCAN single point with band energies (6 atoms, 144 k-points, bands at 4 k-points): 7 s on 4 vCPUs (AMD EPYC).", "Our DFT code, r²SCAN DFPT Γ-point phonons, permittivity and Born charges with their ground state (6 atoms, 192 k-points, further k-points of its own for the field's response): 34 s on 16 vCPUs (AMD EPYC).", "pydefect, finite-size charge corrections, 21 runs: 2 to 3 s each on 4 vCPUs, summing to 47 s.", "Our DFT code, r²SCAN single point, 5 runs (1 k-point): from 29 s (49 atoms, charged cell) to 58 s (49 atoms, spin-polarised, charged cell) on 4 vCPUs (Intel Xeon), summing to 3.6 min.", "Our DFT code, r²SCAN single point with band energies (6 atoms, 144 k-points, bands at 18 k-points): 9 s on 4 vCPUs (Intel Xeon).", "Its runs, timed or not, include those on the perfect crystal, and any on an element, but not those behind its hull of competing phases."]}}